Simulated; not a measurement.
{"formula": "InGaUBr6", "space_group": "P-31c", "property": "refractive index and optical absorption", "method": {"name": "r²SCAN+U by independent particles, moved to HSE06's gap, without excitons, local fields, phonons or spin–orbit coupling", "program": "dft", "known_error": "We have no test on magnets, and in our tests on 54 other crystals with direct gaps over 1.2 eV, it missed the refractive index measured below the gap by 3% on average."}, "notes": ["Spin–orbit coupling, which is left out, splits a partly filled f shell, and may change the gap and this spectrum markedly.", "The onsets share the error of HSE06's gap. We have no test on such magnets, and in our tests on four magnetic dioxides of actinides HSE06 missed the measured gap by 0.3 eV on average.", "The remaining notes are on the crystal's structure and ground state.", "The ground state's moments on uranium are the spins alone, without the orbital moments that spin–orbit coupling brings. The real moments on uranium, and their order, may be quite different, or they may vanish.", "In our tests on UO₂, CeO₂ and CeF₃, the gap in r²SCAN+U was about 1 to 3 eV too narrow (against the measured gaps in Chen and Kaltsoyannis, J. Phys. Chem. C 126, 11426, 2022; Lukens et al., Chemical Science, 2023; and Itoh et al., Journal of Luminescence, 2009).", "With spin–orbit coupling a gap in r²SCAN+U is usually too narrow, so it needn't be nearer the real one than the gap without.", "r²SCAN+U can choose the wrong magnetic order, or give one to a crystal that really has none."], "caution": "Some of these results are doubtful; see the notes after them.", "values": {"refractive_index_at_long_wavelengths": 1.98, "electronic_permittivity": 3.91, "refractive_index_at_589_nm": 2.09, "refractive_index_at_589_nm_by_polarisation": {"across c": 2.12, "along c": 2.04}, "birefringence_at_long_wavelengths": 0.058, "birefringence_at_589_nm": 0.081, "abbe_number": null, "onset_of_direct_absorption_at_1_per_μm_eV": 2.41, "onset_above_band_gap_eV": 0.48, "onset_of_direct_absorption_at_10_per_μm_eV": 4.44, "direct_absorption_at_589_nm_per_μm": 0.27, "efficiency_of_an_ideal_solar_cell_0.5_μm_thick_by_direct_absorption_percent": 12.7}, "structure": {"cell": {"a": 7.699, "c": 13.448}, "sites": [["In", "2b", 0, 0, 0], ["Ga", "2c", "1/3", "2/3", 0.25], ["U", "2d", "2/3", "1/3", 0.25], ["Br", "12i", 0.0294, 0.3773, 0.63]], "relaxed_in": "r²SCAN+U (U = 1 eV on uranium)", "starting_structure": "a calculated one from the Alexandria database"}, "ground_state": {"method": "r²SCAN+U", "program": "dft", "energy_above_hull_meV_per_atom": 105, "magnetic_order": "ferromagnetic", "kind_of_order_is_decided_in_this_method": false}, "notes_on_the_results": {"notes": ["Every transition is moved up by 1.04 eV, which makes the least direct gap 2.00 eV, as in HSE06. The band gap in HSE06 is 1.93 eV, and without phonons nothing is absorbed between the two.", "The transition across r²SCAN+U's least direct gap, at Γ, is weak: its Kane energy 2|p|²/m is 0.02 eV, as a mean over polarisations (0.03 across c and 0.00 along c). That is summed over the 4 transitions within about 0.03 eV of the lowest. The first transition at that point whose mean Kane energy is 1 eV or more lies 2.00 eV higher.", "Direct absorption that is under 1 per μm, but can still matter in a thick piece, begins at the least direct gap of 2.00 eV.", "Some polarisation reaches 1 per μm at 2.36 eV, and at 2.47 eV all of them do, a spread of 0.12 eV. By axis, it is first reached at 2.36 eV across c and 2.47 eV along c.", "Up to 9 eV, the mean ε₂, smoothed by 0.1 eV, has peaks of 0.64 at 3.2 eV, 5.5 at 5.7 eV and 5.9 at 6.9 eV.", "Light of 589 nm lies above the direct gap, so the index there is the real part of a complex one, which we haven't tested and which can change fast with the wavelength. The mean index rises by 0.0751 from 656 to 486 nm, for an Abbe number of 14.5, which doesn't count, since the crystal absorbs at or near those wavelengths.", "Sunlight (AM1.5G) offers 16.3 mA/cm² above the band gap of 1.93 eV, of which a film 500 nm thick on a mirror, with no reflection at its front, absorbs 8.6 by direct transitions. With only the radiative loss of a perfect absorber with that gap, a film's efficiency would be 12.7%. That is as uncertain as the absorption near the edge.", "The shift exceeds the gap that it corrects, so the strength of the absorption near the edge is uncertain. Where that absorption is strong, the index is uncertain too, even at long wavelengths. In a magnet one shift for all transitions is crude, and those within an ion's own shell, which colour many such crystals, are missing. With uranium, spin–orbit coupling could lower the edge by anything from almost nothing to about 1.2 eV, and no value from this spectrum is corrected for that. If p, d or f levels of uranium form a band edge, spin–orbit coupling mixes them, which can brighten a weak or forbidden transition, though not one that parity forbids, and can shrink the spread between polarisations. r²SCAN+U misplaces the f levels of uranium, so the transitions from or to them are unreliable.", "The remaining notes are on the crystal's structure and ground state.", "The magnetic order is undecided, since the lowest states are too close to rank with confidence. The spins lie 7.7 Å or more apart and hardly couple, so they would be paramagnetic at all but the lowest temperatures.", "The gap depends on the order: in r²SCAN+U and on the same k-points, another state, with opposed spins and no net moment, has a gap that is 0.16 eV wider."]}, "run_times": {"this_property": ["HSE06 single point with band energies (18 atoms, 12 k-points, bands at 2 k-points, spin-polarised): 8.5 min on 16 vCPUs (Intel Xeon).", "HSE06 single point with band energies (18 atoms, 12 k-points, bands at 2 k-points, spin-polarised): 2.9 min on 32 vCPUs (Intel Xeon).", "PBEsol+U single point, 2 runs (18 atoms, 2×2×2 k-mesh, spin-polarised): 30 to 50 s each on 4 vCPUs (Intel Xeon).", "PBEsol+U search for the lowest filling of the orbitals (18 atoms, 2×2×2 k-mesh, spin-polarised, light settings): 2.6 min on 4 vCPUs (Intel Xeon).", "r²SCAN+U single point with independent-particle optics, 2 runs (18 atoms, 75 k-points, spin-polarised): 61 s (1 k-point for the optics, 56 empty bands) and 20 min (140 empty bands, k·p interpolation between the k-points) on 16 vCPUs (Intel Xeon).", "Together these used 9.7 vCPU-hours."]}}